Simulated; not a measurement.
{"formula": "Sr4GeTe5", "space_group": "I4", "property": "large polarons", "method": {"name": "r²SCAN+rVV10, by Fröhlich's model and Feynman's solution of it, from the band masses, the Born charges and the vibrations at Γ, with the response to a field in r²SCAN", "program": "dft", "known_error": "In our tests on six simple semiconductors and halides, the electrons' coupling lay within 20% of the value that follows from measurements in five (listed by Devreese, arXiv:cond-mat/0004497) and was half of it in CuCl (whose measured phonon we took from memory), and holes, edges of d or f bands and compounds of Pb, Bi or Po weren't tested."}, "notes": ["Spin–orbit coupling is left out. Where an edge is made of the levels of Te, other than s levels, it can change that carrier's mass severalfold, and the other values change with the mass.", "Masses are in electron masses, at the polar phonons' energy from each band edge, and α is the Fröhlich coupling. The model leaves out short-range forces, which can trap a carrier whatever its α.", "Here k is in the reciprocal vectors of the cell that is given.", "The remaining notes are on the crystal's structure and ground state.", "The gap in r²SCAN+rVV10 is typically 20 to 30% too narrow, by our tests.", "With spin–orbit coupling a gap in r²SCAN+rVV10 is usually too narrow, so it needn't be nearer the real one than the gap without."], "caution": "Some of these results are doubtful; see the notes after them.", "structure": {"cell": {"a": 10.361, "c": 6.616}, "sites": [["Sr", "8c", 0.0971, 0.301, 0], ["Ge", "2a", 0, 0, 0.4568], ["Te", "2a", 0, 0, 0.0395], ["Te", "8c", 0.0957, 0.2864, 0.4991]], "relaxed_in": "r²SCAN+rVV10", "starting_structure": "a calculated one from the Alexandria database"}, "values": {"electron_frohlich_coupling": null, "electron_polaron_binding_meV": null, "electron_polaron_mass_m_e": null, "hole_frohlich_coupling": 3.19, "hole_polaron_binding_meV": 48, "hole_polaron_mass_m_e": 1.6, "mean_longitudinal_polar_phonon_meV": 14}, "ground_state": {"method": "r²SCAN+rVV10", "program": "dft", "energy_above_hull_meV_per_atom": 57, "magnetic_order": "none"}, "notes_on_the_results": {"notes": ["ε∞ is 6.74 and ε₀ is 31.5, and 1/ε∞ − 1/ε₀, as a mean over directions, is 0.113. The longitudinal polar modes that screen most lie between 8 and 22 meV.", "Electrons, at the zone-boundary point k = (0.5, 0.5, 0): the conductivity mass is 0.42, and α uses ⟨√m⟩² = 0.46. Summed over the polar modes, α is 2.43, and with a mean phonon of 14 meV the length √(ħ/2mω) is 24.0 Å. The polaron is bound by 36.1 meV, and its mass is 0.73. With the band's anisotropy, the coupling is taken to add to the polaron's mass as α = 2.71 would in a round band. By direction and band, the masses run from about 0.30 to 1.3 or more, so one mass stands for them only roughly. None of these numbers for the electrons counts as a value, since in r²SCAN+rVV10 another valley at the zone-boundary point k = (1, 0, 0), or a flat stretch of the band, lies within 0.05 eV of their edge, and the model leaves that out.", "Holes, at a point near k = (0.23, 0.1, 0): the conductivity mass is 0.78, and α uses ⟨√m⟩² = 0.80. Summed over the polar modes, α is 3.19, and with a mean phonon of 14 meV the length √(ħ/2mω) is 18.2 Å. The polaron is bound by 47.9 meV, and its mass is 1.6."]}, "run_times": {"this_property": ["r²SCAN+rVV10 finite-difference Γ-point phonons with their ground state (10 atoms, 45 k-points): 50 s on 16 vCPUs (AMD EPYC).", "r²SCAN DFPT permittivity and Born charges with their ground state (10 atoms, 45 k-points, 6×6×6 k-mesh for the density and further k-points of its own for the field's response): 51 s on 16 vCPUs (AMD EPYC).", "r²SCAN+rVV10 single point with band energies, 2 runs (10 atoms, 32 k-points): 16 s (bands at 91 k-points) and 31 s (bands at 197 k-points) on 16 vCPUs (AMD EPYC).", "r²SCAN+rVV10 single point with band energies, 3 runs (10 atoms, 32 k-points): from 9 s (bands at 1 k-point) to 31 s (bands at 18 k-points) on 4 vCPUs, summing to 55 s.", "Together these used 43 vCPU-minutes."]}}